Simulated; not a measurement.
{"formula": "Ca2Zr3O8", "space_group": "C2/m", "property": "point defect", "of": {"defect": "Ca on Zr's site", "site": ["Zr", "2a", 0, 0, 0]}, "method": {"name": "HSE06 supercell at one k-point, with the atoms held where r²SCAN left them after a search in PBEsol, and corrected for its size", "program": "VASP 6.6.1, with our DFT code for the band gap and the permittivities, and pydefect 0.10.1 for the correction", "known_error": "This sort of defect wasn't checked systematically, but donors' levels deeper than 0.1 eV were 0.3 eV from measured ones on average, and anion vacancies' 0.5 eV; it binds localised holes less deeply than our study in r²SCAN, by up to 2 eV in the widest gaps."}, "notes": ["This Ca has no valence electron left to give once the defect's charge is −2, so at 0 the further holes are on the host's atoms. Only the nearest neighbours are listed, so longer bonds may be left out.", "The remaining notes are on the crystal's structure and ground state.", "The gap in r²SCAN is typically 20 to 30% too narrow, by our tests."], "caution": "Some of these results are doubtful; see the notes after them.", "values": {"host_band_gap_eV": 5.39, "stable_charges": [0, -2], "transition_levels": [{"charges": "0/-2", "above_valence_band_eV": 1.35, "below_conduction_band_eV": 4.05}]}, "structure": {"cell": {"a": 11.301, "b": 6.514, "c": 5.422, "beta": 111.2}, "sites": [["Ca", "4i", 0.2799, 0, 0.849], ["Zr", "2a", 0, 0, 0], ["Zr", "4h", 0, 0.2639, 0.5], ["O", "4i", 0.1017, 0, 0.4138], ["O", "4i", 0.3968, 0, 0.5687], ["O", "8j", 0.1109, 0.2185, 0.8974]], "relaxed_in": "r²SCAN", "starting_structure": "a calculated one from the Open Quantum Materials Database"}, "ground_state": {"method": "r²SCAN", "program": "our DFT code", "energy_above_hull_meV_per_atom": 59, "magnetic_order": "none"}, "notes_on_the_results": {"notes": ["Charges from +2 to −2 were calculated, in a supercell of 65 atoms whose images lie 9.7 Å apart. There, at one mean-value k-point, away from Γ, VASP relaxed 15 defect structures with PBEsol, and then, with r²SCAN, the best at each charge that the defect held. A relaxation stops, often at its first step in the second functional, once it is predicted to gain under 4 meV more in the first or 8 meV in the second, and that gain is counted. One that runs out of steps may have up to 50 meV left. The size correction (after Kumagai and Oba) uses a static permittivity of 10.7 to 19.2 by axis. Of two sites it is on the one that is lowest at a charge of −2, by 0.06 eV in PBEsol. Its other charges were started only there, and on another site its levels may differ.", "VASP then ran HSE06 on three of the defect's structures and on the perfect cell, with the atoms held. Those are the states that were stable in r²SCAN or might become so, and the hybrid hasn't tested any other charge. The valence-band top is the perfect cell's highest level, moved by r²SCAN's step from its k-point to the true top, and the gap of 5.4 eV is HSE06's by our DFT code.", "As the Fermi level rises through the gap, the defect's charge goes from 0 to −2. (0/−2) lies 1.35 eV above the valence-band top and 4.05 eV below the conduction-band bottom. It takes more than one electron at once (negative U), and there the charge −1 lies 0.36 eV higher. No positive state was found to be stable in the gap.", "Counting from the valence-band top, the study from r²SCAN's energies, in the same gap, has (0/−1) unsettled at 0.98 eV; (−1/−2) at 1.39 eV. That study's energy at a charge of −1 isn't plain r²SCAN's, whose self-interaction tends to spread a carrier. The trapped hole's energy is taken from its orbital, as calculated in the same structure without that carrier.", "At a charge of −2, it has 6 O at 2.29 Å, where Zr had 6 O at 2.11 Å. At a charge of 0, it has 6 O at 2.18 to 2.40 Å, where Zr had 6 O at 2.11 Å, and lies 0.5 Å off the site, and 2 O atoms have moved 0.7 Å off their sites, and two O have formed a bond of 1.51 Å.", "With self-interaction taken out, the study in r²SCAN traps a hole 1.39 eV from the valence-band top, at a charge of −1. Methods can differ by half an eV or more on such a carrier, even on one structure.", "HSE06 often makes so wide a gap too narrow, by a few tenths of an eV or, in the widest, by over 2 eV, so levels may lie further from one edge or both than is given, and one just inside the true gap may be missed.", "The remaining notes are on the crystal's structure and ground state.", "Learned potentials relaxed some other structures of this formula and put them higher, and DFT didn't calculate them, so one may still be lower."]}, "run_times": {"this_property": ["Our DFT code, r²SCAN single point (13 atoms, 60 k-points): 6 s on 4 vCPUs (Intel Xeon Platinum 8488C).", "Our DFT code, HSE06 single point with band energies (13 atoms, 30 k-points, bands at 6 k-points): 40 s on 16 vCPUs (AMD EPYC).", "Our DFT code, r²SCAN single point with band energies (13 atoms, 135 k-points, bands at 4 k-points): 13 s on 4 vCPUs (Intel Xeon 6975P-C).", "Our DFT code, r²SCAN DFPT Γ-point phonons, permittivity and Born charges with their ground state (13 atoms, 60 k-points, further k-points of its own for the field's response): 16 s on 16 vCPUs (AMD EPYC).", "pydefect, finite-size charge corrections, 23 runs: 2 to 4 s each on 4 vCPUs, summing to 55 s.", "Its runs, timed or not, include those on the perfect crystal, and the semilocal search for the defect's structures."]}}